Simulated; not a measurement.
{"formula": "CsPbCl3", "space_group": "Pnma", "property": "lattice thermal conductivity", "of": {"temperature_K": 300}, "method": {"name": "the phonons' Boltzmann equation with three-phonon, four-phonon and isotope scattering, and wave-like tunnelling between branches, on forces from r²SCAN+rVV10", "program": "The DFT code, phono3py 4.13 and FourPhonon 1.3, with our own scripts for the force constants", "known_error": "In our tests near 300 K, some in PBEsol, crystals that were too anharmonic for this method or had imaginary modes came out at 0.3 to 4 times the measured value."}, "notes": ["The crystal is taken as perfectly ordered, and any mixing of its elements on one kind of site, as in a solid solution, would usually lower the conductivity, and greatly if their masses differ widely.", "An element's sites are numbered in the order in which the structure lists them.", "Wavevectors q are in the reciprocal axes of the conventional cell.", "The vibrations are calculated without spin–orbit coupling, which can shift them with such heavy atoms.", "The remaining notes are on the crystal's structure and ground state.", "Without spin–orbit coupling, the gap in r²SCAN+rVV10 of a halide of Tl or Pb is typically about 10% too narrow.", "With spin–orbit coupling a gap in r²SCAN+rVV10 is usually too narrow, so it needn't be nearer the real one than the gap without."], "caution": "Some of these results are doubtful; see the notes after them.", "values": {"conductivity_W_per_m_K": null}, "structure": {"cell": {"a": 8.013, "b": 11.23, "c": 7.682}, "sites": [["Cs", "4c", 0.0592, 0.25, 0.4824], ["Pb", "4a", 0, 0, 0], ["Cl", "4c", 0.4925, 0.25, 0.5655], ["Cl", "8d", 0.2011, 0.5343, 0.6971]], "relaxed_in": "r²SCAN+rVV10", "starting_structure": "a calculated one from the Open Quantum Materials Database"}, "ground_state": {"method": "r²SCAN+rVV10", "program": "dft", "energy_above_hull_meV_per_atom": 10, "magnetic_order": "none"}, "notes_on_the_results": {"notes": ["The conductivity isn't settled, since in displacements as large as thermal motion's at 300 K the cubic forces are 33.1% of the harmonic ones, and we trust force constants of the lattice at rest only up to 30%. The fitted force constants give no imaginary phonon.", "Its phonons' widths are on average 29.2% of their frequencies, counting none as over 100%, where we trust this perturbation theory only up to 8%. The solution itself came to 0.41 W/(m K), as a mean over directions. That and the figures below may be far off, and count as no values. In our tests, crystals that were too anharmonic mostly came out at 0.4 to 0.9 times their measured conductivities, but CuI at 4 times. The force constants were fitted to the forces in 70 randomly displaced supercells, with Born charges found by perturbation theory with r²SCAN.", "By direction, the solution came to 0.43 W/(m K) along a, 0.42 along b and 0.39 along c.", "The heat capacity is 1.17 MJ/(m³ K). In displacements as large as classical thermal motion's, the cubic forces are 33% of the harmonic ones. The strongest bonds set that figure, which says little of a loosely held atom. Over all the modes, most of which carry little heat, the phonons' widths are on average 29.2% of their frequencies. Four-phonon collisions make 24% of the scattering of those that carry the heat.", "Half of the heat is carried by phonons below 131 cm⁻¹, and nine tenths below 175, in a spectrum that reaches 250. Half is carried by free paths of over 0.85 nm, in modes that hold 5.2% of the heat capacity. Half is carried by phonons that are faster than 2.7 km/s, and half by those that live longer than 0.22 ps. These medians follow whichever modes still carry the heat, so more scattering can raise them.", "By frequency, in steps of 20 cm⁻¹ from zero, the shares of the heat are 18, 10, 9, 3, 1, 2, 18, 15, 18 and 6%, with 1% above 200. By branch, counted from the lowest at each wavevector, the first 6 carry 9, 6, 6, 1, 1 and 1%, and the other 54 together 76%.", "These are the 8 modes with the largest shares of the heat on this mesh of 315 wavevectors, each with its number of equivalent wavevectors, its frequency, speed and lifetime, and their joint share: branch 1 at q = (1/7, 1/5, 1/9), ×8, 10 cm⁻¹, 1.4 km/s, 5.6 ps, 1.4%; branch 1 at q = (1/7, 0, 0), ×2, 8 cm⁻¹, 1.2 km/s, 18 ps, 1.2%; branch 3 at q = (1/7, 0, 0), ×2, 17 cm⁻¹, 2.6 km/s, 4.1 ps, 1.2%; branch 1 at q = (1/7, 0, 1/9), ×4, 7 cm⁻¹, 1.6 km/s, 6.9 ps, 1.1%; branch 1 at q = (0, 1/5, 0), ×2, 7 cm⁻¹, 1.2 km/s, 15 ps, 0.9%; branch 3 at q = (0, 0, 1/9), ×2, 11 cm⁻¹, 2.1 km/s, 6.7 ps, 0.9%; branch 3 at q = (1/7, 1/5, 0), ×4, 24 cm⁻¹, 2.4 km/s, 2.1 ps, 0.9%; branch 2 at q = (0, 1/5, 1/9), ×4, 11 cm⁻¹, 1.4 km/s, 6.2 ps, 0.8%. The modes nearest Γ also stand for the longer waves that the mesh misses, so their shares, and those of the lowest frequencies, depend on the mesh. The four-phonon rates are sampled at random, so the lifetime and share of a mode that is scattered mostly that way can be far off.", "It would be 16% higher without four-phonon scattering, the same with one isotope of each element, and 2% lower by relaxation times, which treat every collision as resisting the flow. Tunnelling between modes gives 55% of it, or 0.23 W/(m K), which is left out of the shares of the heat above. Our own correction for the longest sound waves, which phono3py's mesh samples poorly, gives 2% of the conductivity. In grains of 100 nm, whose walls scatter every phonon, it is 0.41 W/(m K), or 100% as much. That includes 0.23 W/(m K) of tunnelling, which was calculated again with the walls' scattering added to the modes' widths. Of the heat in those grains, tunnelling aside, half is carried below 132 cm⁻¹ and nine tenths below 175, and the lowest three branches carry 19%. With tunnelling, the conductivity within such a grain is 0.42 W/(m K) along a, 0.41 along b and 0.38 along c. Tunnelling isn't calculated again for the mean values without four-phonon scattering and with one isotope of each element, but is held at 0.23 W/(m K).", "By the fitted force constants, the lowest optical mode at Γ is 26 cm⁻¹, with 63% of its kinetic energy on Pb, 21% on Cl (20% on Cl2) and 16% on Cs; and the lowest mode of the waves that double the cell, at q = (0, 1/2, 1/2), is 11 cm⁻¹, with 52% of its kinetic energy on Cs, 33% on Cl (21% on Cl1 and 11% on Cl2) and 15% on Pb. Under 40 cm⁻¹ the fit can be off by tens of cm⁻¹, and can hide a weak instability. A mode can be low because its atoms are heavy, so these shares needn't show which atom is held most loosely.", "At 300 K its phonons are strongly damped. Heat then also shifts their frequencies, which is left out, and can change the value by a third or more.", "In its harmonic spectrum, by frozen waves, a mode at Γ or on the zone's boundary is too soft, beside the calculation's noise, to be sure of its frequency or that it's real."]}, "run_times": {"this_property": ["Drawing of randomly displaced supercells: 4 s on 4 vCPUs (Intel Xeon).", "r²SCAN+rVV10 single point, 74 runs: from 9 s (80 atoms, 1 k-point) to 33 s (100 atoms, 4 k-points) on 16 vCPUs, summing to 20 min.", "r²SCAN DFPT permittivity and Born charges with their ground state (20 atoms, 24 k-points, 100-point k-mesh for the density and further k-points of its own for the field's response): 71 s on 16 vCPUs (AMD EPYC).", "phono3py and FourPhonon, phonon Boltzmann transport with three-phonon scattering and randomly sampled four-phonon processes, after a fit of force constants to given forces (20 atoms, 315 three-phonon q-points): 5.2 min on 16 vCPUs (AMD EPYC).", "Together these used 6.9 vCPU-hours."]}}